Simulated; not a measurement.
{"formula": "MgVO(PO4)", "space_group": "P-1", "property": "magnetocrystalline anisotropy and orbital moments", "method": {"name": "r²SCAN with spin–orbit coupling, in the projected form, by second variation, without the spins' canting", "program": "dft", "known_error": "Our tests hardly cover such a crystal, and so don't give its error. r²SCAN has no unique form for spins that can tilt. On 60 random magnets with small cells, in the DFT code but with older PAW data and coarser k-meshes, the spin–orbit part in its multicollinear form, which we trust less, differed from the projected form's by a median of 21%, and had the other sign for 6."}, "notes": ["These values belong to the calculated collinear order, which may well not be the real one, and another order would have others.", "The anisotropy field is 2K/M, the magnetic hardness is √(K/μ₀M²), and the bound on the energy product is for a coercivity as large as that field.", "The anisotropy is for 0 K, and includes the dipolar energy. We haven't tested the orbital moments against measurements.", "An element's sites are numbered as they come in the structure.", "The remaining notes are on the crystal's structure and ground state.", "In our tests on oxides, the gap in r²SCAN with a U missed measured ones by 0.5 eV on average, and was about as often too wide as too narrow.", "r²SCAN+U can choose the wrong magnetic order, or give one to a crystal that really has none."], "caution": "Some of these results are doubtful; see the notes after them.", "values": {"anisotropy_constant_MJ_per_m3": 0.096, "anisotropy_energy_meV_per_magnetic_atom": 0.053, "easy_axis": "[−0.32 −0.22 1]", "hard_axis": "[−0.75 1 0.05]", "direction_is_clear_of_the_known_error": null, "anisotropy_field_T": 0.92, "magnetic_hardness_parameter": 1.33, "bound_on_the_energy_product_kJ_per_m3": 14, "spin_magnetisation_T": 0.26, "orbital_moments_μB": {"spins along [−0.32 −0.22 1]": {"V1": -0.036, "V2": -0.037, "O1": 0.002}, "spins along [1 0.78 0.58]": {"V1": -0.031, "V2": -0.03, "O1": -0.001}}}, "structure": {"cell": {"a": 5.233, "b": 5.506, "c": 6.966, "alpha": 106.8, "beta": 107.02, "gamma": 97.64}, "sites": [["Mg", "2i", 0.2517, 0.6214, 0.2469], ["V", "1a", 0, 0, 0], ["V", "1b", 0, 0, 0.5], ["P", "2i", 0.3275, 0.6168, 0.7429], ["O", "2i", 0.1009, 0.9217, 0.2534], ["O", "2i", 0.1356, 0.6525, 0.8764], ["O", "2i", 0.242, 0.7294, 0.5633], ["O", "2i", 0.3259, 0.3239, 0.6506], ["O", "2i", 0.3678, 0.27, 0.1148]], "relaxed_in": "r²SCAN+U (U = 1 eV on V)", "starting_structure": "a calculated one from the Materials Project"}, "ground_state": {"method": "r²SCAN+U", "program": "dft", "energy_above_hull_meV_per_atom": 40, "magnetic_order": "ferromagnetic", "kind_of_order_is_decided_in_this_method": false}, "notes_on_the_results": {"notes": ["These values may be far off, even in sign, since it is an insulator whose V has 2 of one spin's d orbitals, and none of the other's, over 80% full.", "Spin–orbit coupling is added to the collinear state by second variation. In r²SCAN the spin moments within atomic spheres are V1 1.48, V2 1.50 μB. This calculation leaves out the U, so its moments and gap differ from the ground state's. Without spin–orbit coupling, and on a rough k-mesh, the gap is about 0.4 eV.", "The easiest direction comes out as [−0.32 −0.22 1]. Spins along [1 0.78 0.58] cost 0.053 meV per magnetic atom more, and along [−0.75 1 0.05], the hardest, 0.155. The barrier between the first two is K = 0.096 MJ/m³. In our tests on insulators semilocal functionals have missed by as much as this K, so which direction is easiest is in some doubt.", "In meV per magnetic atom, the energy along [1 0.78 0.58] less that along [−0.32 −0.22 1] is made of +0.043 from spin–orbit coupling in second variation and +0.010 from the dipolar fields between the atoms (without a sample's shape). Half the change in each element's spin–orbit energy is Mg +0.000, V +0.038, P +0.000, O +0.005. That splits what two elements cause together equally between them, and would add up to the first part if second order were exact.", "Orbital moments are means over a site's atoms, projected on orthogonalised (Löwdin) atomic orbitals, in second variation, and positive where parallel to the atom's spin.", "The dipolar part is summed over the spin density of the run without spin–orbit coupling. It leaves out each atom's field on itself, taking an atom to be all the points that lie nearest to it. With touching spheres as the atoms, it would be +0.009 meV per magnetic atom, in place of +0.010.", "In its projected form, r²SCAN sees the spin density only along the direction that is being tested, so a tilt of the spins away from that direction has no exchange field. Symmetry lets the spins cant when they lie along some of these directions. The projected form leaves out the energy of that canting, which can exceed the whole anisotropy, and reverse its sign. Second variation in the multicollinear form, which includes canting but can also give an ion a false anisotropy, above all one of spin ½, would make the whole energy along [1 0.78 0.58] less that along [−0.32 −0.22 1] +0.025 meV per magnetic atom, in place of +0.053.", "The finest k-mesh has 800 points, with a smearing of 0.05 eV. The directions are compared by their free energies at that smearing. The PAW data and the cutoff, of 594 eV, are the defaults of the DFT code.", "The remaining notes are on the crystal's structure and ground state.", "The magnetic order is undecided, since the lowest states are too close to rank with confidence."]}, "run_times": {"this_property": ["r²SCAN single point (16 atoms, 100 k-points, spin-polarised): 1.7 min on 4 vCPUs (Intel Xeon).", "NumPy and SciPy, dipolar sum over the spin density: 17 s on 4 vCPUs (Intel Xeon).", "r²SCAN single point with force-theorem magnetic anisotropy, continued from the converged state, 2 runs (16 atoms, 100 k-points, 800-point k-mesh for the non-self-consistent bands, spin-polarised): 12 to 14 min each on 4 vCPUs (Intel Xeon).", "Together these used 1.9 vCPU-hours."]}}